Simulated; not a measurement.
{"formula": "BaAuAlGe2", "space_group": "I4mm", "property": "plasma frequency and Fermi velocity", "method": {"name": "r²SCAN", "program": "The DFT code and BoltzTraP2 26.3.1", "known_error": "In our tests on 28 metals, its plasma frequencies missed the measured ones by 13% in the median and were mostly too high, most of all in the magnets Fe and FeSn, at 1.7 and 2.6 times the measured."}, "notes": ["BoltzTraP2 interpolated the bands from 180 irreducible k-points. The sums over the Fermi surface are at 300 K, without spin–orbit coupling. The plasma frequency is Drude's, unscreened. All electrons are taken to have one mean free path λ, which isn't calculated. Correlations that make electrons heavier are left out."], "structure": {"cell": {"a": 4.662, "c": 10.445}, "sites": [["Ba", "2a", 0, 0, 0], ["Au", "2a", 0, 0, 0.3758], ["Al", "2a", 0, 0, 0.6232], ["Ge", "4b", 0, 0.5, 0.2502]], "relaxed_in": "r²SCAN", "starting_structure": "a calculated one from the Open Quantum Materials Database"}, "values": {"plasma_frequency_eV": 5.39, "rms_fermi_velocity_1e5_m_per_s": 9.25, "resistivity_times_mean_free_path_1e-16_ohm_m2": 16.4, "lowest_plasma_frequency_eV": 4.2, "highest_plasma_frequency_eV": 5.9, "resistivity_times_mean_free_path_along_best_axis_1e-16_ohm_m2": 14.2, "resistivity_times_mean_free_path_along_worst_axis_1e-16_ohm_m2": 23.7}, "ground_state": {"method": "r²SCAN", "program": "dft", "energy_above_hull_meV_per_atom": 79, "magnetic_order": "none"}, "notes_on_the_results": {"notes": ["The plasma frequency is 5.90 eV in the ab plane and 4.20 along c, with a root mean square of 5.39. On their own k-mesh, these sums have 0.29 states per eV and atom at the Fermi level.", "The resistivity times λ is 14.2 × 10⁻¹⁶ Ω m² in the ab plane and 23.7 along c, with a harmonic mean of 16.4."]}, "run_times": {"this_property": ["r²SCAN single point with band energies, 3 runs (5 atoms, 400 k-points): from 11 s (bands at 66 k-points) to 34 s (bands at 320 k-points) on 4 vCPUs (AMD EPYC), summing to 69 s.", "BoltzTraP2, band interpolation and Boltzmann transport, 2 runs (5 atoms, 3 bands): 9 s (66 irreducible k-points) and 9 s (180 irreducible k-points) on 4 vCPUs (AMD EPYC).", "Together these used 5.8 vCPU-minutes."]}}